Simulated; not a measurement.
{"step": "Ti(CH3)Cl3* + Si* → Ti(CH3)Cl2* + SiCl*", "covered_by": "Si*, 12 in the cell, or 8.8 a nm²", "face": "C54-TiSi₂(111)", "about": "Part of a network of reactions for the thermal atomic layer deposition of TiSi2 on itself. The slab was cut from the crystal at rev-vdW-DF2's lattice (a = 4.805, b = 8.267, c = 8.541 Å), and is 6.9 Å thick, with its lowest 42% of atoms held and Si outermost. In rev-vdW-DF2 it had the lowest surface energy of 26 endings of 9 low-index faces that aren't polar, each in its smallest cell, at chemical potentials midway between those of the film's equilibria with its two neighbouring solids. In rev-vdW-DF2's tests of this slab with Cl, CO and an adatom, a finer k-mesh than the energies' moved an energy of adsorption by up to 0.01 eV (1.1%), a wider cell (where the site was the same) by 0.006 eV (0.5%), and more held layers by 0.04 eV (3.5%), where the percentages are of those energies' mean size. The film is taken to be this form of the crystal, though it may grow in another, or be amorphous.", "method": "Plane-wave PAW DFT in our DFT code. rev-vdW-DF2 made the structures and vibrations, from starts that learned potentials proposed, and r²SCAN+rVV10, optB88-vdW and RPBE are single points on those structures. optB88-vdW is close kin to rev-vdW-DF2, so their agreement shows little. RPBE has no dispersion, so it binds large fragments too weakly, to the slab and to each other. A star marks what is adsorbed. Energies are electronic, with no zero-point energy unless they say so. PET-MAD ran with D3 dispersion. The slab is Ti24Si48, with its lowest 30 atoms held, in a cell of 1.36 nm² by 27.5 Å, with a dipole correction. Its k-mesh is 2×2 shifted for structures and 3×3 for energies, which are extrapolated from a Gaussian smearing of 0.2 eV. Each energy had a search for lower electronic states. rev-vdW-DF2's also tested for a magnet, and the other methods have spin only where it found one. In a bond or a structure the slab's atoms are marked (s) and the layer's (l), and z is from the slab's highest atom under the layer alone. Atoms count as bonded within 1.22 times the sum of their covalent radii plus 0.1 Å, and hollows of different stacking aren't told apart. Wavenumbers are with the slab held still, so by the reduced mass the stretch of a bond to one of its atoms is too low, by up to about half where that atom is much the lighter. The layer is held still too, so the stretch of a heavy atom's bond to one of its light atoms can be several times too low. The layer serves as the surface. Its atoms stay near their places in the lowest arrangement found in which all touch the slab, and none of the slab's moves by over about 1.8 Å. Each energy is taken against that layer alone. Whatever the equation names is added to the whole layer. Whether such a layer would form, or last at a process's temperature, isn't tested here. Each reactant and product is at its lowest found, in a cell of its own with the whole layer.", "the_layer_alone_in_rev-vdW-DF2": {"copies_by_their_bonds": {"Si to 4 Si and 2 Ti": 6, "Si to 2 Si and 1 Ti": 6}, "contacts_of_bonding_length_between_copies": {"Si–Si": 12}, "it_rebuilds_the_face": "It moves atoms of the slab by up to about 1.2 Å."}, "search": "The learned potential PET-MAD began 18 scans and 40 guesses with the bonds half made, and refined the lowest. DFT tried 3 of its lowest paths, and a lower one may exist. Moves between sites are taken to be faster than the step.", "known_errors": ["Against 15 barriers of small molecules on Ru, Rh, Ir and NiAl, derived from measurements (three are those of functionals that match molecular beams, one of them RPBE), the mean absolute error was 0.41 eV (46% of the mean size) in rev-vdW-DF2, 0.50 (55%) in r²SCAN+rVV10, 0.35 (39%) in optB88-vdW and 0.16 (18%) in RPBE. On average rev-vdW-DF2 put the 7 from the gas 0.56 eV (77%) too low, the 5 splittings on the surface 0.29 eV (31%) too low and the 3 recombinations 0.28 eV (22%) too high. In rev-vdW-DF2, 29 differences between them of over 0.2 eV (0.87 on average) were 58% off, and 86% had the right sign. So rev-vdW-DF2 missed our pass mark (0.2 eV and 25%, with differences under 50% off and 85% right in sign). RPBE met it. Trends between faces are barely tested. No measured case had a halogen, a precursor or a large ligand, or was on Mo or a silicide.", "In all 26 whole reactions that were checked against tabulated enthalpies (of metal halides, carbonyls and RuO₄), all four methods put the way from the gaseous precursor to the film too far uphill, by a mean 1.6 to 1.9 eV a molecule (47% to 57% of the mean size). Their spread doesn't show this error, and how it's shared among the steps is unknown.", "That check is of clean faces. Among spectators only two values were checked, water's binding among O on Ru and CO's barrier to burning among O on Rh (with 0.44 of a layer, against the measured 0.5), and the mean absolute error was 0.18 eV (20% of the mean size) in rev-vdW-DF2, 0.33 (37%) in r²SCAN+rVV10, 0.18 (21%) in optB88-vdW and 0.27 (30%) in RPBE. These are too few for a pass.", "A lower arrangement may exist. A fragment that is no step's reactant has seldom had such a start.", "Of 161 random states and tops on covered faces, a search twice as long from another seed found one lower by over 0.1 eV for 29 (18%), by 1.12 eV at most, and only a higher one for 25. It found one for 1 of the 2 that had none.", "In 14 random cases with no spin in the narrower cells, VASP's r²SCAN+rVV10 gave the saddles' heights over their two ends within 0.008 eV of this program's on average (1.0% of their mean size), and 0.04 eV at worst."], "outcome": "The top is a saddle that was converged on DFT's forces, with a negative curvature along its mode. DFT relaxations from its two sides gave the structures before and after it. Those could stop at 0.05 eV/Å, so either may be a shelf and no true minimum. It's the highest point of a path of several stages, not all of which DFT followed.", "top_above_the_reactants_eV": {"covered": {"r²SCAN+rVV10": 0.29, "optB88-vdW": 0.37, "RPBE": 0.26}, "clean": {"rev-vdW-DF2": 0.54, "r²SCAN+rVV10": 0.54, "optB88-vdW": 0.58, "RPBE": 0.69}}, "rates": {"about": "By transition-state theory, at kT/h over the highest in free energy of the top and the two sides, with no tunnelling, diffusion or count of equivalent paths. Where two fragments meet, a constant is per site, and is to be multiplied by both coverages. The adsorbate's atoms vibrate harmonically on a rigid slab, with imaginary modes and those under 50 cm⁻¹ raised to that, which understates the entropy of what is loosely bound. They leave out the layer's own vibrations and the entropy of its arrangements. The products apart have no energy here, so no rise to them is counted.", "°C": [200, 300, 400], "forward": {"rev-vdW-DF2_zero_point_change_to_the_top_eV": -0.01, "rev-vdW-DF2_prefactor_over_the_top_at_300_°C_per_s": "3.1e+12", "log10_rate_constant_per_s": {"rev-vdW-DF2": [9.2, 9.8, 10.2], "r²SCAN+rVV10": [9.4, 10.0, 10.4], "optB88-vdW": [8.7, 9.3, 9.8], "RPBE": [9.8, 10.3, 10.6], "range": [1.1, 1.0, 0.8], "range_without_RPBE": [0.7, 0.7, 0.6]}}}, "in_rev-vdW-DF2": {"apart": {"Ti(CH3)Cl3*": "Ti to 1 Si", "Si*": "Si to 4 Si and 1 Ti"}, "along_the_path": {"before": {"eV_against_the_top_on_the_structures_mesh": -0.17, "parting_Ti1–Cl6_Å": 2.2, "forming_Cl6–Si9_Å": 3.57, "bonded": "Si to 4 Si and 1 Ti"}, "top": {"eV_against_the_top_on_the_structures_mesh": 0.0, "parting_Ti1–Cl6_Å": 2.35, "forming_Cl6–Si9_Å": 2.59, "bonded": "Ti to 1 Si; Si to 4 Si and 1 Ti"}, "after": {"eV_against_the_top_on_the_structures_mesh": -0.32, "parting_Ti1–Cl6_Å": 2.83, "forming_Cl6–Si9_Å": 2.14, "bonded": "Ti to 2 Si; Si to 4 Si and 1 Ti"}}, "at_the_top": {"bonds_to_the_slab_Å": {"Ti1–Si(l)": [2.84], "Si9–Si(l)": [2.48, 2.63], "Si9–Si(s)": [2.5, 2.61], "Si9–Ti(s)": [2.66]}, "own_bonds_Å": {"Ti1–C2": 2.07, "C2–H3": 1.1, "C2–H4": 1.1, "C2–H5": 1.1, "Ti1–Cl6": 2.35, "Ti1–Cl7": 2.22, "Ti1–Cl8": 2.22, "Cl6–Si9": 2.59}, "bader_charge_e": -0.0, "bader_charges_e": {"Ti1": 1.83, "C2": -0.42, "H3": 0.01, "H4": 0.01, "H5": 0.04, "Cl6": -0.58, "Cl7": -0.51, "Cl8": -0.56, "Si9": 0.18}, "work_function_eV": {"the_layer_alone": 5.03, "with_it": 5.27}, "wavenumbers_cm-1": "54i 22 36 40 51 69 90 112 127 138 144 155 192 205 239 300 387 413 497 517 551 1095 1344 1364 2912 3001 3033", "structure_Å": "Ti1 0.00 0.00 3.90; C2 1.76 1.09 4.03; H3 1.74 1.98 3.38; H4 2.58 0.42 3.70; H5 1.93 1.39 5.07; Cl6 0.28 -2.29 3.45; Cl7 -0.30 -0.36 6.07; Cl8 -1.71 1.31 3.36; Si9 1.45 -2.33 1.14; Si(l) 0.58 0.15 1.13; Ti(s) 0.60 -1.42 -1.22; Si(s) 2.68 -2.86 -1.11; Si(s) -0.30 -3.71 0.00; Si(l) 3.57 -3.62 1.16"}}, "notes": ["The equation's Si* is a further atom on the whole layer, which is often bound more weakly than the layer's own, and its coverage isn't the layer's. Handing the same piece to the layer's own atoms is another step, the plain splitting."], "doubts": ["Some of these results are doubtful; see the notes after them."], "notes_on_the_results": {"doubts": ["In rev-vdW-DF2 1 of 5 starts of Ti(CH3)Cl3* on the clean face didn't stay as they were. The lowest of those became TiCl3* + CH3*, 0.35 eV below the given state, which may be short-lived.", "Si* on the clean face moves an atom of the slab by 0.77 Å, so it doesn't simply lie on the face as that was cut.", "Past the top the new bond has formed, but the products are still joined. DFT didn't follow the rest of the way, so the barrier may be too low."]}, "run_times": ["a search for a fragment's layers with the learned potential PET-MAD (102 atoms): 2,171 s on 16 vCPUs (AMD EPYC).", "anneals by molecular dynamics, and relaxations with a learned potential, and not DFT (84 atoms): 143 s on one shared H100.", "relaxations with a learned potential, and not DFT (84 atoms): 1 s on one shared H100.", "rev-vdW-DF2 relaxation of a slab in our DFT code, 3 runs (84 atoms): 38 to 68 s each on 16 vCPUs (AMD EPYC).", "rev-vdW-DF2 single point on a slab in our DFT code, with a search for lower electronic states, 4 runs (84 to 93 atoms): 19 to 460 s each on 16 vCPUs (AMD EPYC, Intel Xeon).", "a search for a fragment's poses with the learned potential PET-MAD (92 atoms): 939 s on 16 vCPUs (AMD EPYC).", "a search for a step's saddles with the learned potential PET-MAD (93 atoms): 1,196 s on 16 vCPUs (AMD EPYC).", "rev-vdW-DF2 search for a saddle and its ends in our DFT code, with the learned potential PET-MAD choosing the steps (93 atoms): 2,132 s on 16 vCPUs (Intel Xeon).", "r²SCAN+rVV10 single point on a slab in our DFT code, with a search for lower electronic states, 2 runs (84 to 93 atoms): 252 to 487 s each on 16 vCPUs (Intel Xeon).", "optB88-vdW single point on a slab in our DFT code, with a search for lower electronic states, 2 runs (84 to 93 atoms): 48 to 81 s each on 16 vCPUs (AMD EPYC, Intel Xeon).", "RPBE single point on a slab in our DFT code, with a search for lower electronic states, 2 runs (84 to 93 atoms): 47 to 79 s each on 16 vCPUs (AMD EPYC, Intel Xeon).", "rev-vdW-DF2 force constants of an adsorbate by finite differences in our DFT code, 2 runs (93 atoms): 627 to 798 s each on 16 vCPUs (Intel Xeon)."]}